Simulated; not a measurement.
{"material": "amorphous Si₅₅H₄₅ at 2.042 g/cm³", "nominal_atomic_percent": {"H": 45.0, "Si": 55.0}, "how_its_cells_were_made": "Learned potentials (NEPs) cooled 6 melts of about 147 atoms (starting temperature 1900 to 2100 K) at 4.2 to 270 K/ps, at the stated density. Of several coolings of each, the amorphous one of lowest energy was annealed by the learned potential PET-MAD. The amorphous ones were 6 from NEP89. VASP, in r²SCAN+rVV10 without spin, then relaxed each glass's atoms at 0 K. Springs hindered gas molecules from forming while it was hot. The density is an input. So fast a quench leaves far more dangling bonds than a real film has, and the composition may really crystallise or unmix.", "cell": "Number 2 of 6. One cell's values scatter about the glass's.", "atoms_in_the_cell": {"H": 66, "Si": 80}, "structure": {"method": "A learned potential's quench, last relaxed in r²SCAN+rVV10 by our DFT code.", "cubic_cell_side_angstrom": 12.345, "positions_angstrom": {"H": [[5.36, 6.5, 6.97], [12.07, 1.57, 9.99], [2.18, 4.45, 10.06], [6.5, 9.73, 11.25], [6.6, 9.38, 0.8], [3.98, 2.81, 4.28], [4.94, 11.39, 11.67], [5.25, 10.26, 5.81], [7.53, 6.28, 6.71], [8.33, 9.12, 2.56], [7.5, 3.93, 5.34], [5.1, 1.02, 7.32], [8.02, 3.51, 9.31], [1.56, 2.75, 8.55], [5.94, 11.15, 3.64], [8.24, 0.07, 7.96], [2.04, 0.51, 9.53], [2.28, 7.16, 10.32], [2.05, 12.01, 7.69], [10.59, 9.65, 11.26], [1.49, 1.53, 6.8], [6.49, 11.13, 1.27], [10.3, 0.38, 8.79], [4.32, 12.05, 9.27], [4.05, 8.43, 6.54], [0.5, 11.12, 11.06], [8.71, 9.93, 0.46], [3.68, 1.89, 8.51], [8.97, 7.96, 9.25], [10.95, 4.65, 10.16], [2.95, 4.12, 0.03], [4.62, 3.44, 7.18], [0.55, 4.74, 11.42], [3.99, 11.95, 3.98], [9.3, 3.31, 11.02], [6.88, 4.15, 7.35], [11.44, 10.09, 9.49], [5.97, 0.46, 10.41], [8.24, 1.12, 10.41], [4.31, 11.69, 7.19], [2.63, 11.16, 11.05], [8.93, 6.13, 10.87], [3.85, 5.6, 9.73], [7.0, 9.04, 7.35], [6.1, 2.33, 8.7], [6.31, 11.31, 7.75], [8.05, 5.76, 9.19], [10.07, 2.41, 9.21], [6.61, 2.51, 10.8], [9.97, 12.08, 10.94], [5.99, 12.3, 5.42], [7.06, 7.54, 10.6], [3.28, 2.6, 6.57], [5.75, 2.33, 5.42], [1.46, 10.38, 9.21], [12.18, 8.89, 0.01], [6.46, 7.28, 8.3], [3.81, 10.71, 2.59], [9.45, 10.95, 8.25], [4.74, 5.73, 12.11], [3.4, 11.85, 0.99], [1.68, 2.84, 4.81], [12.06, 7.89, 10.29], [4.77, 7.86, 9.89], [5.93, 0.69, 3.69], [10.57, 9.19, 1.11]], "Si": [[12.18, 3.77, 12.3], [7.37, 6.41, 3.45], [0.8, 5.15, 5.34], [9.07, 6.92, 12.12], [10.93, 5.93, 0.72], [9.01, 2.96, 8.35], [5.48, 3.62, 2.79], [1.58, 5.21, 3.17], [5.74, 8.27, 1.26], [10.17, 4.55, 7.19], [10.54, 0.47, 12.1], [2.4, 5.48, 6.99], [8.71, 3.4, 1.64], [6.85, 6.55, 9.52], [9.53, 12.1, 1.68], [6.66, 4.22, 0.93], [0.86, 0.08, 3.5], [7.3, 0.13, 10.99], [0.75, 7.31, 2.7], [0.02, 1.58, 6.78], [2.96, 2.19, 5.19], [4.07, 7.06, 4.17], [0.42, 12.1, 12.18], [9.5, 6.9, 4.34], [9.85, 7.97, 8.04], [4.6, 5.72, 5.96], [0.23, 7.54, 0.5], [1.51, 4.21, 8.76], [11.67, 5.04, 8.92], [10.84, 10.16, 2.21], [2.69, 9.8, 2.27], [11.81, 6.94, 4.59], [6.37, 4.64, 4.65], [5.73, 3.64, 8.13], [2.24, 8.47, 4.06], [8.48, 10.57, 5.22], [0.49, 3.56, 2.15], [10.09, 2.77, 12.15], [11.74, 0.7, 8.82], [0.58, 8.61, 5.69], [2.96, 11.24, 6.82], [1.4, 1.87, 12.13], [3.91, 10.43, 11.24], [11.93, 7.34, 8.92], [9.38, 9.14, 3.65], [8.26, 1.22, 7.03], [9.73, 10.04, 7.1], [3.6, 8.74, 0.44], [6.25, 10.19, 4.73], [7.19, 6.45, 1.08], [3.79, 5.26, 2.66], [7.26, 0.04, 1.01], [3.16, 9.07, 7.56], [2.78, 12.26, 4.78], [7.6, 10.25, 10.37], [10.01, 5.11, 2.68], [2.22, 7.15, 11.82], [9.0, 6.43, 6.55], [9.29, 0.45, 5.07], [11.62, 3.51, 5.77], [3.42, 5.48, 0.41], [6.49, 9.98, 8.38], [9.4, 1.63, 3.07], [6.1, 1.17, 6.26], [5.93, 8.23, 3.58], [1.79, 1.71, 2.14], [3.47, 0.88, 9.58], [3.79, 0.9, 1.31], [5.2, 5.02, 9.87], [11.05, 3.2, 3.56], [0.67, 10.87, 1.83], [11.92, 10.5, 6.49], [5.58, 3.37, 11.43], [11.62, 0.07, 5.21], [5.78, 1.32, 2.36], [0.13, 10.85, 8.74], [9.22, 9.21, 11.6], [4.54, 9.24, 9.37], [3.72, 1.94, 11.6], [1.46, 7.57, 7.56]]}}, "density": {"method": "It's an input.", "g_per_cm3": 2.04}, "pressure": {"method": "The static pressure at that density, in r²SCAN+rVV10 by our DFT code.", "known_error": "It was within 1.5 GPa of VASP's in 19 films. It depends on the quench, and isn't a prediction of a deposited film's stress.", "gpa": 6.2}, "thermal_conductivity": {"method": "Calculated by the harmonic theory of Allen and Feldman, in r²SCAN+rVV10 without spin, by our plane-wave PAW DFT code. That relaxed the cell's atoms again at its volume, to 0.003 eV/Å, and found its force constants by perturbation theory, at 500 eV and the k-point (¼, ¼, ¼). They were interpolated to 4×4×4 wavevectors, with the long-ranged forces of the Born charges. A mode's diffusivity sums its couplings to the others by the heat flux, and we gave that sum's delta function a Gaussian's standard deviation of 1.1 meV, which is four spacings of the lower half of the modes. The modes have Bose–Einstein statistics, and the structure is frozen at every temperature. Anharmonicity, the long free paths of sound waves, any electrons' heat and a film's interfaces are left out.", "known_error": "It failed its check, and can read far too low. For 17 films of silicon nitride, silicon and carbon at room temperature, it gave a median 0.7 of the measured value, and 0.4 to 1.0 for eight in ten. It told them apart no better than one constant does. Hydrogenated silicon came out at a third of the measured value, and a bulk diamond-like carbon at under a tenth. Three carbon films read 0.8 to 1.5 at room temperature, and 0.4 to 0.9 at 100 K.", "at_300_k_w_per_m_k": 0.544, "along_x_y_and_z_at_300_k_w_per_m_k": [0.547, 0.618, 0.468], "by_temperature_w_per_m_k": {"100 K": 0.321, "150 K": 0.409, "200 K": 0.47, "250 K": 0.513, "300 K": 0.544, "400 K": 0.583, "500 K": 0.605, "600 K": 0.618}}, "dielectric_response": {"method": "Perturbation theory in r²SCAN+rVV10 by our DFT code, on a shifted 2×2×2 mesh, with the ions' part from the harmonic modes at Γ. One soft mode can dominate that part in a cell.", "known_error": "These weren't checked against measurements, and defect levels in a quenched cell's gap can inflate them. In 16 cells the electronic constant was a median 7% above that of a method in VASP, and the static one 11%.", "electronic_dielectric_constant": 9.87, "static_dielectric_constant": 11.9, "mean_born_charges_e": {"H": -0.58, "Si": 0.48}}, "run_times": ["r²SCAN+rVV10 relaxation, perturbation theory with a field and Allen–Feldman sums in our DFT code (146 atoms): 2,258 s on 16 vCPUs (AMD EPYC)."]}